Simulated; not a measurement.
{"formula": "Mg2SiO4", "space_group": "Fddd", "property": "spin–orbit splittings at the band edges", "method": {"name": "r²SCAN with spin–orbit coupling", "program": "dft", "known_error": "In our tests on 11 semiconductors with no atom heavier than tellurium, r²SCAN's split-off energies were typically 5% under the measured ones (in Carrier and Wei, arXiv:cond-mat/0403409), while its gaps are usually too narrow, and its spin splittings have had only one test against measurement (Sakano et al., arXiv:1205.3005)."}, "notes": ["The bands, and so the gap, were made self-consistent with spin–orbit coupling, with no atom moved.", "The crystal has an inversion, which with time reversal keeps every level twofold, so no band's spins are split.", "Coordinates of k are in the reciprocal axes of the conventional cell.", "The remaining notes are on the crystal's structure and ground state.", "The gap in r²SCAN is typically 20 to 30% too narrow, by our tests."], "structure": {"origin_choice": 2, "cell": {"a": 5.826, "b": 9.288, "c": 10.772}, "sites": [["Mg", "16f", 0.125, 0.4319, 0.125], ["Si", "8a", 0.125, 0.125, 0.125], ["O", "32h", 0.0335, 0.2622, 0.4532]], "relaxed_in": "r²SCAN", "starting_structure": "a calculated one from the Alexandria database"}, "values": {"r²SCAN_gap_without_the_coupling_eV": 4.97, "r²SCAN_gap_with_the_coupling_eV": 4.97, "valence_top_at": "near k = (0.56, 0, 0)", "conduction_bottom_at": "Γ", "valence_spin_splitting_meV": 0, "valence_spin_splitting_coefficient_α_eV_Å": 0, "conduction_spin_splitting_meV": 0, "conduction_spin_splitting_coefficient_α_eV_Å": 0}, "measured": ["Measured on Mg2SiO4 (forsterite, Pnma): band gap 8.7 eV (300 K, normal-incidence specular reflectance).", "Measured on Mg2SiO4 (forsterite, Pnma): band gap 8.8 eV."], "ground_state": {"method": "r²SCAN", "program": "dft", "energy_above_hull_meV_per_atom": 96, "magnetic_order": "none"}, "notes_on_the_results": {"notes": ["Without the coupling, neither edge is a threefold level that lies clear of the other bands, so no split-off energy is given.", "The remaining notes are on the crystal's structure and ground state.", "The crystal lies 96 meV per atom above another structure of this formula, a measured one (COD 9014297) in space group Pnma."]}, "run_times": {"this_property": ["r²SCAN+SOC single point with band energies (14 atoms, 72 k-points, with a search for the band edges over many further k-points): 14 s on 16 vCPUs (AMD EPYC)."]}}